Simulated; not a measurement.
{"formula": "MnO", "space_group": "Fm-3m", "property": "phonon spectrum", "method": {"name": "harmonic phonons by finite displacements in r²SCAN+U", "program": "The DFT code for the forces and phonopy 4.13 for the interpolation, with our own scripts for the force constants and sums", "known_error": "In our tests of r²SCAN on magnetic insulators, mostly with a U, the highest optical frequency at Γ, without any longitudinal shift, was typically 1% from the measured one and at worst 35% (17 crystals), and the entropy, which lacks the spins' part, up to 22% too low (4)."}, "notes": ["The force constants are from frozen waves at 13 distinct wavevectors, on a superlattice that is at least 12 Å across.", "Its magnetic state has less symmetry than its space group, as has any distortion that comes with it, which can split modes, and where it makes two kinds of one named point, the softer is listed.", "The LO–TO splitting is from Born charges and ε∞ found by perturbation theory with PBEsol+U, on the crystal as relaxed in PBEsol+U, with a U of 3.9 eV on Mn, so the longitudinal modes and the highest frequency are less sure than the rest.", "The optical frequencies at Γ are without the shift of the longitudinal modes.", "The sums over the modes are given whether or not the crystal survives to each temperature, and leave out anharmonicity, thermal expansion and the spins' part.", "An instability between the calculated wavevectors could be missed, as could a weak one to a uniform strain.", "The Debye temperature is that of a Debye spectrum with the same mean frequency, and can lie far from the usual one, which rests on the sound waves.", "The dispersion's lines are in the reciprocal axes of the conventional cell, and run from Γ up to the wave that doubles the primitive cell. A point with * is interpolated, which is least sure for the lowest branches, and can make a real mode imaginary. At ζ = 0 the longitudinal modes have their shift for that direction. The moments make some equivalent directions unlike. Each line is only one of those, and its indices don't say which.", "The remaining notes are on the crystal's structure and ground state.", "In our tests on oxides of divalent Mn or Ni, the gap in r²SCAN with a U was mostly too narrow, by up to 1.8 eV.", "r²SCAN+U can choose the wrong magnetic order, or give one to a crystal that really has none."], "caution": "The crystal's structure or ground state is in some doubt; see the notes after the results.", "structure": {"cell": {"a": 4.442}, "sites": [["Mn", "4a", 0, 0, 0], ["O", "4b", 0.5, 0.5, 0.5]], "relaxed_in": "r²SCAN+U (U = 1.7 eV on Mn)", "starting_structure": "a measured one from the Crystallography Open Database"}, "values": {"has_imaginary_modes": false, "highest_frequency_cm-1": 532, "optical_frequencies_at_gamma_cm-1": [240, 240, 286], "highest_longitudinal_frequency_at_gamma_cm-1": 532, "frequencies_at_zone_boundary_cm-1": {"L": [135, 135, 247, 247, 292, 494], "X": [147, 152, 232, 322, 343, 418]}, "dispersion_cm-1": {"(ζ, 0, 0)": {"ζ = 0": [0, 0, 0, 240, 270, 518], "ζ = 1/4*": [69, 70, 119, 255, 283, 505], "ζ = 1/2": [115, 116, 207, 286, 311, 466], "ζ = 3/4*": [139, 142, 237, 312, 334, 428], "ζ = 1": [147, 152, 232, 322, 343, 418]}, "(ζ, ζ, 0)": {"ζ = 0": [0, 0, 0, 240, 255, 525], "ζ = 1/4*": [82, 99, 165, 232, 283, 510], "ζ = 1/2": [138, 166, 247, 249, 345, 467], "ζ = 3/4*": [152, 198, 224, 297, 397, 403], "ζ = 1": [147, 152, 232, 322, 343, 418]}, "(ζ, ζ, ζ)": {"ζ = 0": [0, 0, 0, 240, 281, 512], "ζ = 1/8*": [53, 55, 115, 242, 279, 517], "ζ = 1/4": [98, 101, 212, 248, 274, 521], "ζ = 3/8*": [127, 131, 252, 269, 283, 512], "ζ = 1/2": [137, 142, 253, 267, 312, 502]}}, "density_of_states": {"bin_width_cm-1": 40, "percent_of_modes": [0, 1, 4, 19, 10, 8, 16, 13, 9, 3, 5, 6, 6, 0]}, "mean_frequency_cm-1": 267, "mean_frequency_by_element_cm-1": {"Mn": 186, "O": 347}, "debye_temperature_of_the_mean_frequency_K": 511, "widest_gap_cm-1": 0, "zero_point_energy_meV_per_atom": 49.6, "vibrational_free_energy_meV_per_atom": {"50 K": 49, "100 K": 48, "200 K": 37, "298 K": 18, "600 K": -82, "1000 K": -272}, "vibrational_entropy_J_per_K_mol_atoms": {"50 K": 1.0, "100 K": 5.2, "200 K": 15.0, "298 K": 23.0, "600 K": 39.1, "1000 K": 51.5}, "isochoric_heat_capacity_J_per_K_mol_atoms": {"50 K": 2.9, "100 K": 9.9, "200 K": 18.3, "298 K": 21.4, "600 K": 24.0, "1000 K": 24.6}, "isochoric_specific_heat_at_298_K_J_per_g_K": 0.604, "mean_on_site_force_constant_N_per_m": {"Mn": 128, "O": 121}, "rms_displacement_along_one_axis_at_298_K_Å": {"Mn": 0.077, "O": 0.08}, "rms_displacement_along_one_axis_at_0_K_Å": {"Mn": 0.043, "O": 0.058}}, "measured": ["The measured heat capacity is 22.09 J/(K·mol of atoms), at 300 K (quoted by Nath et al., arXiv:1603.06924, 2016).", "The measured standard entropy is 29.51 J/(K·mol of atoms), at 298 K (quoted by Jacob et al., High Temperature Materials and Processes, 2011).", "The measured highest infrared-active phonon that isn't an LO mode is 267 cm⁻¹, at room temperature, by infrared reflectivity, on a single crystal (Kant et al., 2010).", "A measured heat capacity is at constant pressure, and so tends to lie above one at constant volume. It also includes any share of the spins and of the conduction electrons.", "A measured entropy includes any share of the spins and of the conduction electrons, and what expansion adds, which a value at a fixed volume leaves out.", "A measured frequency includes anharmonicity, which a harmonic one leaves out, and a mode that the measurement doesn't see can lie higher.", "Measured: Debye temperature 533 K (298 K, from elastic constants).", "Measured: Debye temperature 536.8 K (rock salt, single crystal, 280 K, from elastic constants, Hill average from single-crystal constants).", "Measured: heat capacity 45.44 J/(mol K) (manganosite, 298 K).", "Measured: heat capacity 45.44 J/(mol K), or 22.72 J/(K·mol of atoms) (manganosite, 298 K).", "Measured: heat capacity 44.1 J/(mol K) (298 K).", "Measured: highest zone-centre phonon 293.6 cm⁻¹ (rhombohedrally distorted rock salt, type-II antiferromagnetic, single crystal, 4.3 K, inelastic neutron scattering).", "Measured: highest zone-centre phonon 292 cm⁻¹ (antiferromagnetic, rhombohedrally distorted rocksalt, single crystal, 5 K, far-infrared reflectivity).", "Measured: highest zone-centre phonon 262.1 cm⁻¹ (rock salt, paramagnetic, 300 K, inelastic neutron scattering).", "Measured: standard entropy 60.2 J/(mol K) (298 K).", "Measured: standard entropy 14.3 cal/(mol K) (298 K, nonstoichiometric compound).", "Measured: standard entropy 14.27 cal/(mol K) (298 K).", "Measured: zone-centre LO phonon 570 cm⁻¹ (reflectance).", "Measured: zone-centre LO phonon 550 cm⁻¹ (rocksalt, 298 K, IR reflectance)."], "ground_state": {"method": "r²SCAN+U", "program": "dft", "energy_above_hull_meV_per_atom": 0, "magnetic_order": "antiferromagnetic"}, "notes_on_the_results": {"notes": ["The zone's boundary is listed only where a wave doubles the cell. The softest mode there has 100% of its kinetic energy on Mn, and moves the atoms mostly across the wavevector. Mn moves furthest.", "The spectrum has no gap wider than 6 cm⁻¹.", "The forces are those of its calculated antiferromagnetic order at 0 K.", "The remaining notes are on the crystal's structure and ground state.", "The lowest calculated mixture of competing phases rests on the fitted energy of Mn, with which that metal's compounds are usually off by 0.1 eV for each of its atoms, and seldom by over 0.3. Alloys and other metal-rich compounds of Mn are left out in r²SCAN+U, and one of them might lower the mixture.", "In its magnetic order, a distortion strains the crystal by up to 1.4%, which is averaged out in the structure that is given."]}, "run_times": {"this_property": ["r²SCAN+U single point, 6 runs (4 atoms, 512 k-points, spin-polarised): 16 to 40 s each on 4 vCPUs (Intel Xeon), summing to 2.5 min.", "r²SCAN+U single point, 24 runs (spin-polarised): from 4 s (8 atoms, 256 k-points) to 1.7 min (16 atoms, 128 k-points) on 16 vCPUs (Intel Xeon), summing to 11 min.", "PBEsol+U single point, 2 runs (4 atoms, spin-polarised): 7 s (196 k-points) and 9 s (864 k-points) on 4 vCPUs (Intel Xeon).", "PBEsol+U relaxation (4 atoms, 196 k-points, spin-polarised, 5 steps): 15 s on 4 vCPUs (Intel Xeon).", "PBEsol+U single point with band energies, 2 runs (4 atoms, 864 k-points, spin-polarised): 11 s (bands at 18 k-points) and 14 s (bands at 150 k-points) on 4 vCPUs (Intel Xeon).", "PBEsol+U DFPT permittivity and Born charges with their ground state (4 atoms, 432 k-points, 576-point k-mesh for the field's response in a reduced basis, 2,048-point k-mesh for the sum of the electric susceptibility, spin-polarised): 4.4 min on 4 vCPUs (Intel Xeon).", "phonopy, phonon spectrum and thermal properties from given force constants (2 atoms): 3 s on 4 vCPUs (AMD EPYC).", "phonopy, phonon density of states from given force constants (2 atoms): 2 s on 4 vCPUs (AMD EPYC).", "phonopy, phonon dispersion from given force constants (2 atoms): 2 s on 4 vCPUs (AMD EPYC).", "Together these used 3.5 vCPU-hours."]}}